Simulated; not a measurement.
{"formula": "AuIn2", "space_group": "Fm-3m", "property": "the bulk modulus, at the volume where the RPA's energy is least", "method": {"name": "the RPA on the bulk modulus, starting from the crystal as relaxed in r²SCAN", "program": "VASP 6.6.1; our DFT code", "by_quantity": ["bulk modulus: RPA"], "in_general": "Exact exchange plus correlation in the random-phase approximation (RPA), on r²SCAN's orbitals, at five volumes, without vibrations. The ground state's own method gives the curve's shape. Against measurements listed by Goldzak et al. (2022) and Levämäki et al. (2014), it missed on average by 2% for seven simple insulators, 4% for ten nonmagnetic transition metals and 7% for five soft metals. r²SCAN missed by 3, 8 and 6%. VASP gives the exchange and correlation energies, or our DFT code for a soft metal, and in a check the other repeats them. Our own scripts choose the cells, combine and extrapolate the runs, and fit the curve.", "caveats": ["The error is judged from the energies' scatter and their changes with the settings, and from the error of the volume, on which a modulus depends steeply. It leaves out the RPA's own error."]}, "notes": ["VASP calculated the energy by the RPA, with exact exchange, on r²SCAN's orbitals, at 19.36, 21.40, 23.65, 26.14 and 28.88 Å³ per atom.", "The error is judged from the energies' scatter and their changes with the settings, and from the error of the volume, on which a modulus depends steeply. It leaves out the RPA's own error. The calculations went as far as 216 k-points."], "structure": {"cell": {"a": 6.571}, "sites": [["Au", "4a", 0, 0, 0], ["In", "8c", 0.25, 0.25, 0.25]], "relaxed_in": "r²SCAN", "starting_structure": "a measured one from the Crystallography Open Database"}, "values": {"bulk_modulus_by_the_RPA_in_GPa": 68}, "notes_on_the_results": {"notes": ["Bulk modulus by the RPA: 68 ± 9 GPa, at zero pressure and without vibrations. That is at 23.28 Å³ per atom, where its energy is least.", "From the same cells r²SCAN gives 68 GPa, at its own 23.65 Å³ per atom, and 75 at the RPA's volume.", "At those volumes the RPA's energy lies 214, 38, 0, 50 and 172 meV per atom above the lowest of them, and r²SCAN's figures are 268, 57, 0, 43 and 155.", "r²SCAN's curve is scaled and tilted to fit the RPA's energies, which scatter about it by 3.3 meV per atom. The symmetry is kept, so nothing here tests whether the crystal is stable."], "on_the_method": {"uncertainty_of_the_calculation": {"bulk modulus": "8.1 GPa"}}}, "run_times": {"this_calculation": ["Our DFT code, r²SCAN relaxation in a fixed cell, 5 runs (3 atoms, 14×14×14 k-mesh, 1 step): 6 to 12 s each on 4 vCPUs, summing to 42 s."]}}